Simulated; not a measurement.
{"formula": "BaNiF4", "space_group": "Cmc2_1", "property": "piezoelectric response", "method": {"name": "r²SCAN+U (U = 2.4 eV on Ni), from the Berry phases and stresses of strained cells, the Born charges and the vibrations at Γ, at 0 K, with those charges from Berry phases, and with the electronic permittivity in HSE06, in its magnetic order and averaged over that order's domains", "program": "dft", "known_error": "In our tests of r²SCAN on three crystals like wurtzite, d₃₃ was 2 to 20% from the measured one, and a soft crystal's coefficients, or those whose electrons' and atoms' parts largely cancel, can be much further off; none of those tests was on a magnet."}, "notes": ["Perturbation theory here doesn't take r²SCAN with spin, so the electronic permittivity, on which k² and g rest in part, is HSE06's. In our tests HSE06's electronic permittivity was 5% below the measured one in MnO, and 7 to 25% below PBEsol+U's in four oxides.", "The coefficients are the independent ones of one structural domain, in Voigt's notation, with x along a and y in the plane of a and b. e is for a held strain, and d for a free crystal.", "The remaining notes are on the crystal's structure and ground state.", "In our tests on five chlorides and bromides, the gap in r²SCAN with a U was up to 1.5 eV too narrow. We have tested no fluoride, whose gap may be several eV too narrow.", "r²SCAN+U can choose the wrong magnetic order, or give one to a crystal that really has none."], "values": {"largest_longitudinal_e_C_per_m2": 0.58, "largest_longitudinal_d_pC_per_N": 9.1, "largest_shear_d_pC_per_N": 27.8, "size_of_hydrostatic_d_pC_per_N": 5.4, "largest_longitudinal_g_mV_m_per_N": 105, "largest_thickness_coupling_k2_percent": 4.6, "largest_shear_thickness_coupling_k2_percent": 11.7, "largest_clamped_film_e31f_C_per_m2": 0.87, "largest_harvesting_figure_GPa": 6.8, "e_C_per_m2": {"e15": 0.0, "e24": 0.59, "e31": -0.03, "e32": -0.2, "e33": -0.58}, "d_pC_per_N": {"d15": -0.1, "d24": 27.8, "d31": 3.4, "d32": -0.8, "d33": -8.0}, "elastic_constants_GPa": {"C11": 152, "C12": 39.3, "C13": 64.6, "C22": 80.7, "C23": 34.3, "C33": 96.3, "C44": 21.4, "C55": 45.1, "C66": 29.9}}, "structure": {"cell": {"a": 4.171, "b": 14.468, "c": 5.801}, "sites": [["Ba", "4a", 0, 0.1453, 0], ["Ni", "4a", 0, 0.4117, 0.0376], ["F", "4a", 0, 0.0803, 0.542], ["F", "4a", 0, 0.3014, 0.2375], ["F", "4a", 0, 0.3318, 0.7663], ["F", "4a", 0, 0.4739, 0.3517]], "relaxed_in": "r²SCAN+U (U = 2.4 eV on Ni)", "starting_structure": "a measured one from the Crystallography Open Database"}, "ground_state": {"method": "r²SCAN+U", "program": "dft", "energy_above_hull_meV_per_atom": 2, "magnetic_order": "antiferromagnetic"}, "notes_on_the_results": {"notes": ["The longitudinal e is largest in size along c, at −0.58 C/m². Of that, −0.03 comes from the electrons with the atoms held, and −0.55 from the atoms' shifts, to which the vibration at 77 cm⁻¹ (79% Ba and 13% F, by kinetic energy) gives −0.30.", "A plate's most nearly longitudinal thickness vibration has a coupling k² of up to 4.6%, with the plate's normal along c. Along it, the static permittivity with the cell held is 8.0, and the stiffness against stretching is 96 GPa. A shear thickness vibration's k² is up to 11.7%, with the normal along b. Its motion is along (x, y, z) = (0.00, 0.00, 1.00), with an e of 0.59 C/m² in size and a stiffness at zero field of 21.4 GPa. The static permittivity along that normal is 14.1.", "In a film that its substrate holds in the plane, the transverse coefficient e₃₁,f, which is the charge on its faces for a stretch in the plane, is up to 0.87 C/m² in size, with the film's normal along (x, y, z) = (0.00, 0.85, 0.52). With that normal, e₃₁,f is −0.87 C/m² for a stretch along (x, y, z) = (0.00, −0.52, 0.85), against −0.24 for one across that. Of the −0.87, −0.03 comes from the electrons with the atoms held, and −0.84 from the atoms' shifts, to which the vibration at 53 cm⁻¹ (61% Ba and 29% F, by kinetic energy) gives −0.80. The harvesting figure e₃₁,f²/ε is up to 6.8 GPa, with the normal along (x, y, z) = (0.00, 0.82, 0.57), where e₃₁,f is 0.86 C/m² in size and the film's relative permittivity is 12.2.", "In size, the largest longitudinal d is 9.1 pC/N, along (x, y, z) = (0.00, 0.86, 0.51). The largest voltage coefficient g of a plate with electrodes on its faces, which is d over the free crystal's permittivity, both along its normal, is 105 mV m/N, along c. The largest shear coefficient of any cut is 27.8 pC/N in size, with the field along b, and the shear in a plane that contains the field. The hydrostatic coefficient, which is the polarisation that an equal pressure on all sides gives, is 5.4 pC/N in size. For a field along the polar axis, in whichever sense gives the larger result, the least of the three principal strain coefficients is −3.4 pC/N.", "For comparison, the crystal was relaxed again and calculated wholly in PBEsol, with a U of 6.2 eV on Ni. Its volume there is 0.7% smaller. That gives a largest longitudinal e of 0.57 C/m² and d of 17.2 pC/N. That relaxation, and any run in PBEsol with phonons or Berry phases, count in this record's times, but not in its values."]}, "run_times": {"this_property": ["r²SCAN+U finite-difference Γ-point phonons with their ground state (24 atoms, 24 k-points, spin-polarised): 71 min on 16 vCPUs (Intel Xeon).", "r²SCAN+U single point with Berry-phase polarisation, 46 runs (24 atoms, spin-polarised): from 65 s to 6.5 min (both of those: 36 k-points) on 16 vCPUs, summing to 97 min.", "HSE06 single point (24 atoms, 8 k-points, spin-polarised): 28 s on 16 vCPUs (AMD EPYC).", "HSE06 DFPT permittivity and Born charges with their ground state (24 atoms, 8 k-points, spin-polarised): 13 min on 16 vCPUs (AMD EPYC).", "PBEsol+U single point (24 atoms, 24 k-points, spin-polarised): 18 s on 4 vCPUs (AMD EPYC).", "PBEsol+U single point (24 atoms, 120 k-points, spin-polarised): 31 s on 16 vCPUs (Intel Xeon).", "PBEsol+U relaxation (24 atoms, 24 k-points, spin-polarised, 5 steps): 10 s on 16 vCPUs (Intel Xeon).", "PBEsol+U single point with band energies, 2 runs (24 atoms, 120 k-points, spin-polarised): 31 s (bands at 21 k-points) and 41 s (bands at 84 k-points) on 16 vCPUs (AMD EPYC).", "PBEsol+U DFPT Γ-point phonons, permittivity and Born charges with their ground state (24 atoms, 24 k-points, spin-polarised): 44 min on 16 vCPUs (AMD EPYC).", "PBEsol+U single point with Berry-phase polarisation, 9 runs (24 atoms, 60 k-points, spin-polarised): 74 s to 2.5 min each on 16 vCPUs, summing to 16 min.", "Together these used 65 vCPU-hours."]}}